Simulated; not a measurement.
{"formula": "NaMnF3", "space_group": "Pnma", "property": "the elastic constants, and the bulk, shear and Young's moduli", "method": {"name": "small strains, starting from the crystal as relaxed in vdW-DF3-opt2", "program": "VASP 6.6.1", "run_in": "vdW-DF3-opt2", "as_run": ["VASP strained the relaxed crystal, in vdW-DF3-opt2."], "in_general": "The cell is strained slightly along each independent direction, its atoms are relaxed, and the elastic constants are read from the stresses, in the ground state's own method and magnetic order. The moduli are Hill's means for a dense polycrystal at 0 K. They say how a perfect crystal gives at first, and nothing of when it yields or breaks. Our DFT code, VASP or ABINIT gives the forces and stresses, and our own scripts fit the constants to them. Outside our DFT code they also relax the atoms, and they correct VASP's stress for its cutoff."}, "notes": ["VASP strained the relaxed crystal, in vdW-DF3-opt2."], "structure": {"cell": {"a": 5.754, "b": 7.972, "c": 5.504}, "sites": [["Na", "4c", 0.0607, 0.25, 0.518], ["Mn", "4a", 0, 0, 0], ["F", "4c", 0.4459, 0.25, 0.3783], ["F", "8d", 0.1964, 0.5641, 0.3085]], "relaxed_in": "vdW-DF3-opt2", "starting_structure": "a measured one from the Crystallography Open Database"}, "values": {"bulk_modulus_in_GPa": 65, "shear_modulus_in_GPa": 26, "Young's_modulus_in_GPa": 70}, "notes_on_the_results": {"notes": ["Elastic constants in GPa (atoms relaxed under strains of about 1%, x along a and y in the plane of a and b): C₁₁ = 119, C₁₂ = 45.4, C₁₃ = 54.0, C₂₂ = 101, C₂₃ = 40.8, C₃₃ = 92.2, C₄₄ = 20.7, C₅₅ = 28.7, C₆₆ = 26.3.", "A polycrystal, by Hill's mean: bulk modulus 65.3 GPa, shear modulus 26.3 GPa, Young's modulus 69.6 GPa, Poisson's ratio 0.32."]}, "run_times": {"this_calculation": ["The learned potential PET-OMat, finite-difference Hessian to precondition DFT's relaxation, 7 runs (20 atoms): 12 to 14 s each on 4 vCPUs (AMD EPYC), summing to 87 s.", "VASP, vdW-DF3-opt2 relaxation in a fixed cell for the elastic constants, 7 runs (20 atoms, 72 k-points, spin-polarised): from 6.2 min (2 steps) to 12 min (4 steps) on 32 vCPUs, summing to 62 min.", "Together these used 33 vCPU-hours."]}}